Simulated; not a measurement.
{"formula": "CaSnO3", "space_group": "Pnma", "property": "relaxed structure and ground state", "method": {"name": "r²SCAN", "program": "VASP 6.6.1", "in_general": "The crystal is relaxed with density functional theory in VASP, a plane-wave PAW code, using r²SCAN, a meta-GGA functional, with spin. DFT starts from a learned potential's guess (PET-MAD or PET-OMat) where that lies near the starting structure, and from the starting structure too where the guess goes far. A few collinear magnetic orders are tried wherever a moment survives, and the relaxation keeps the starting symmetry unless such an order lowers it. All this is at 0 K, for perfectly ordered crystals, without zero-point energy, spin–orbit coupling, a Hubbard U or long-range dispersion forces. VASP gives the energies, forces and stresses, and our own optimiser moves the atoms and the cell, with the stress corrected for the finite cutoff."}, "values": {"volume_Å3_per_atom": 12.37, "density_g_per_cm3": 5.55, "formation_energy_eV_per_atom": -2.501, "cohesive_energy_eV_per_atom": 5.25, "band_gap_eV": 3.24, "least_direct_gap_eV": 3.36, "magnetic_order": "none"}, "structure": {"cell": {"a": 5.685, "b": 7.894, "c": 5.512}, "sites": [["Ca", "4c", 0.0535, 0.25, 0.4858], ["Sn", "4a", 0, 0, 0], ["O", "4c", 0.4608, 0.25, 0.6042], ["O", "8d", 0.2011, 0.5546, 0.6976]], "relaxed_in": "r²SCAN", "starting_structure": "a measured one from the Crystallography Open Database", "before_relaxation": {"space_group": "Pnma", "cell": {"a": 5.681, "b": 7.906, "c": 5.532}, "sites": [["Ca", "4c", 0.0509, 0.25, 0.4869], ["Sn", "4a", 0, 0, 0], ["O", "4c", 0.4615, 0.25, 0.5994], ["O", "8d", 0.2019, 0.5514, 0.6992]]}}, "measured": ["Measured at an unlisted temperature: a = 5.681 Å, b = 7.906 Å and c = 5.532 Å (Vegas et al., Acta Crystallographica B, 1986; COD 9015404). The relaxed volume is 0.4% smaller. In the measured cell, the relaxed fractional coordinates put every atom within 0.03 Å of its measured place."], "notes_on_the_results": {"notes": ["Relaxed CaSnO₃: space group Pnma, 20 atoms in the primitive cell, 12.37 Å³ per atom, 5.55 g/cm³", "Neighbours: Ca has 8 O at 2.32 to 2.80 Å [1 more O at 3.29 Å]. Sn has 6 O (2 at 2.06 and 4 at 2.07 Å) [SnO₆ octahedron]. O1 has 2 Sn at 2.07 Å (145° apart) and 2 Ca at 2.32 and 2.41 Å. O2 has 2 Sn at 2.06 and 2.07 Å (147° apart) and 3 Ca (1 at 2.34, 1 at 2.62 and 1 at 2.80 Å). The shortest Ca–Sn distance is 3.22 Å, Ca–Ca 3.85 Å and Sn–Sn 3.95 Å.", "Formation energy: −2.501 eV per atom, from fcc Ca (space group Fm-3m), grey Sn (space group Fd-3m) and O₂ molecules.", "Magnetism: no moments survive from a start with parallel spins.", "Band gap (r²SCAN): 3.24 eV, indirect, from the zone-boundary point k = (0.5, 0, 0.5) to Γ. The least direct gap is 3.36 eV, at Γ. Here k is in the reciprocal axes of the conventional cell."]}, "run_times": {"this_calculation": ["VASP, r²SCAN single point, 2 runs (20 atoms): 10 min (90 k-points) and 14 min (24 k-points, spin-polarised, light settings) on 4 vCPUs (AMD EPYC).", "The learned potential PET-OMat, finite-difference Hessian to precondition DFT's relaxation (20 atoms): 8 s on 4 vCPUs (Intel Xeon).", "VASP, r²SCAN relaxation (20 atoms, 24 k-points, 2 steps): 5.1 min on 16 vCPUs (Intel Xeon).", "VASP, r²SCAN single point with band energies (20 atoms, 36 k-points, bands at 79 k-points): 12 min on 16 vCPUs (AMD EPYC).", "Together these used 6.2 vCPU-hours."]}}